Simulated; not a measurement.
{"formula": "C3H8N2O6Zn", "space_group": "P2_12_12_1", "property": "relaxed structure and formation energy", "method": {"name": "r²SCAN+rVV10", "program": "dft", "known_error": "On molecular and organic crystals with hydrogen in our tests, none with a Hubbard U, it put 14 formation energies 0.1 eV per atom below their measured enthalpies, and made volumes 5% too small, on average. Its competing phases and elements may have used any of our builds. Put on one zero, their energies agreed within 0.13 meV per atom in nine of ten, but about one magnetic run in fifty ended in another state."}, "notes": ["The hull is built from a list of measured and predicted phases of these elements, in the same method. Most of those were relaxed by a learned potential and then loosely by DFT, which in a few left the potential's cell as it was.", "The formation energy leaves out zero-point energy, which matters with so much hydrogen, and in our tests those of compounds rich in N–H bonds lay 0.06 to 0.19 eV per atom below their measured enthalpies.", "An organic compound can lie far above the hull and still keep, since its bonds change only over high barriers.", "The groups are judged by their atoms' distances, and leave out bonds to metals.", "A label such as N1 counts that element's sites, in the structure's order.", "The formation energy is relative to N₂ molecules, H₂ molecules, hcp Zn, graphite and O₂ molecules.", "Another structure of this formula may hold other molecules, as an isomer does, and then isn't a form of the same compound.", "The gap in r²SCAN+rVV10 is typically 20 to 30% too narrow, by our tests."], "values": {"formation_energy_eV_per_atom": -0.797, "energy_above_hull_meV_per_atom": 173, "cohesive_energy_eV_per_atom": 4.31, "band_gap_eV": 4.76, "gap_is_direct": false, "least_direct_gap_eV": 4.8, "density_g_per_cm3": 1.97, "volume_Å3_per_atom": 9.85, "magnetic_order": "none", "covalent_groups_of_non_metals_per_formula_unit": {"N2H5": 1, "CHO2": 3}, "dimensions_of_bonding": 3, "is_polar": false, "nearest_neighbours_Å": {"N–H": 1.02, "H–C": 1.1, "C–O": 1.25, "Zn–O": 2.05}, "neighbours": {"N1": "2 H at 1.02 Å (106° apart) and 1 N at 1.45 Å", "N2": "3 H at 1.04 Å and 1 N at 1.45 Å", "H1, H2 and H3": "1 C at 1.10 to 1.11 Å", "H4": "1 N at 1.04 Å, facing 1 N at 1.99 Å (N–H···N 176°)", "H5": "1 N at 1.02 Å, facing 1 O at 2.42 Å (N–H···O 134°)", "H6 and H8": "1 N at 1.04 Å, facing 1 O at 1.80 to 1.84 Å (N–H···O 158 to 173°)", "H7": "1 N at 1.02 Å, facing 1 O at 2.23 Å (N–H···O 161°)", "Zn": "6 O at 2.05 to 2.12 Å [ZnO₆ octahedron, angles 79 to 97°]", "C1, C2 and C3": "1 H at 1.10 to 1.11 Å and 2 O at 1.25 to 1.26 Å (O–C–O 123 to 124°)", "O1, O2, O3, O4, O5 and O6": "1 C at 1.25 to 1.26 Å and 1 Zn at 2.05 to 2.12 Å (C–O–Zn 118 to 129°)"}, "lowest_mixture_of_other_formulas": [{"formula": "(NH4)2CO3·H2O", "space_group": "Pnma", "share_of_atoms": 0.425, "formation_energy_eV_per_atom": -0.855, "structure_is_from": "OQMD"}, {"formula": "NH4CH2O2N", "space_group": "Ibam", "share_of_atoms": 0.275, "formation_energy_eV_per_atom": -0.731, "structure_is_from": "the Materials Project"}, {"formula": "ZnCO3", "space_group": "R-3c", "share_of_atoms": 0.25, "formation_energy_eV_per_atom": -1.623, "structure_is_from": "the Materials Project"}, {"formula": "C", "share_of_atoms": 0.05}], "energy_above_that_mixture_meV_per_atom": 173}, "measured": ["Measured at 120 K: a = 7.297 Å, b = 7.948 Å and c = 13.822 Å (Kieslich et al., Chemical Communications, 2015; COD 7117948). The relaxed volume is 1.7% smaller. In the measured cell, the relaxed fractional coordinates put every atom but H within 0.05 Å of its measured place, and every H within 0.20 Å. A measured place of H is often rough, above all where it was found with X-rays, which hardly see H and put it too near the atom that it is bonded to.", "Measured: volume 10.02 Å³/atom (120 K, diffraction)."], "structure": {"cell": {"a": 7.208, "b": 7.928, "c": 13.786}, "sites": [["N", "4a", 0.1865, 0.213, 0.0396], ["N", "4a", 0.2323, 0.6845, 0.4639], ["H", "4a", 0.0031, 0.3273, 0.4908], ["H", "4a", 0.0086, 0.9885, 0.7179], ["H", "4a", 0.0238, 0.9233, 0.3062], ["H", "4a", 0.0877, 0.6894, 0.4612], ["H", "4a", 0.2324, 0.2651, 0.1028], ["H", "4a", 0.212, 0.2795, 0.8976], ["H", "4a", 0.2447, 0.0956, 0.0365], ["H", "4a", 0.225, 0.4377, 0.9796], ["Zn", "4a", 0.2394, 0.2828, 0.6642], ["C", "4a", 0.0001, 0.9807, 0.2341], ["C", "4a", 0.0097, 0.0581, 0.7869], ["C", "4a", 0.0102, 0.6916, 0.9942], ["O", "4a", 0.0733, 0.4959, 0.6415], ["O", "4a", 0.0824, 0.1282, 0.5736], ["O", "4a", 0.0854, 0.9217, 0.1627], ["O", "4a", 0.0945, 0.1973, 0.7889], ["O", "4a", 0.1109, 0.6022, 0.2719], ["O", "4a", 0.1194, 0.6071, 0.0468]], "relaxed_in": "r²SCAN+rVV10", "before_relaxation": {"source": "a measured one from the Crystallography Open Database", "space_group": "P2_12_12_1", "cell": {"a": 7.297, "b": 7.948, "c": 13.822}, "sites": [["N", "4a", 0.1845, 0.213, 0.0383], ["N", "4a", 0.2343, 0.6826, 0.4638], ["H", "4a", 0.0075, 0.3089, 0.4918], ["H", "4a", 0.0071, 0.9963, 0.7273], ["H", "4a", 0.0205, 0.935, 0.2952], ["H", "4a", 0.1102, 0.6939, 0.4654], ["H", "4a", 0.2222, 0.2522, 0.0952], ["H", "4a", 0.2231, 0.2849, 0.9049], ["H", "4a", 0.2263, 0.1088, 0.0301], ["H", "4a", 0.2353, 0.4269, 0.9744], ["Zn", "4a", 0.2408, 0.2806, 0.6645], ["C", "4a", 0.001, 0.9846, 0.2335], ["C", "4a", 0.0083, 0.0571, 0.7864], ["C", "4a", 0.0087, 0.6926, 0.9947], ["O", "4a", 0.0771, 0.4958, 0.6437], ["O", "4a", 0.0808, 0.1302, 0.5734], ["O", "4a", 0.0865, 0.9254, 0.1629], ["O", "4a", 0.0962, 0.1938, 0.7885], ["O", "4a", 0.1087, 0.605, 0.272], ["O", "4a", 0.1192, 0.6108, 0.0469]]}}, "notes_on_the_results": {"notes": ["DFT reaches this structure both by itself and after a learned potential has taken the relaxation's first steps. No distortion of lower symmetry was looked for, except any that an order of spins or orbitals brings, so the crystal may be unstable against one.", "Another structure of this formula, a measured one (COD 4350728) in space group Pna2_1, lies 3 meV per atom below the crystal, which counts as a tie, and its volume is about 5% smaller.", "The relaxed crystal is itself among the listed phases, and the Materials Project or the COD lists a sample in its space group.", "No moments survive from a start with parallel spins.", "The band gap is indirect, from a point near k = (0, 0.21, 0) to the zone-boundary point k = (0.5, 0, 0). The least direct gap lies at a point near k = (0.35, 0, 0). Here k is in the reciprocal axes of the conventional cell."]}, "run_times": {"relaxation_and_ground_state": ["The learned potential PET-MAD, first guess at the structure, which DFT may not use (80 atoms): 38 s on 4 vCPUs (AMD EPYC).", "r²SCAN+rVV10 single point, 2 runs (80 atoms, 18 k-points, spin-polarised): 24 to 35 s each on 16 vCPUs (AMD EPYC).", "r²SCAN+rVV10 relaxation, 3 runs (80 atoms): from 23 s (48 k-points, 2 steps) to 61 s (18 k-points, 10 steps) on 16 vCPUs (AMD EPYC), summing to 1.8 min.", "r²SCAN+rVV10 single point with band energies, 2 runs (80 atoms, 18 k-points): 26 s (bands at 27 k-points) and 32 s (bands at 37 k-points) on 16 vCPUs (AMD EPYC).", "Together these used 63 vCPU-minutes."]}}